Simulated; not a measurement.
{"title": "Electromigration: the electrons' wind on dissolved Mo as it jumps into a vacancy of Ru", "method": "Plane-wave PAW DFT, at 570 eV with a Fermi–Dirac smearing of 0.1 eV and no spin–orbit coupling, in a cell of 72 sites at the cold lattice. r²SCAN relaxed this named jump's ends, from shaken starts, and its path, by a nudged elastic band of five images, and searched its start and top for lower electronic states. Other routes through the crystal weren't searched here. On a spline through that band, and with no further relaxation, 9 images (half of them by symmetry) gave self-consistent Hamiltonians on 6×6×6 k-points, which the program projected on s, p and d orbitals on 2×2×2. The highest energy is that of a parabola through the top three. The wind is from our own script, and not from that program. It sets each Hamiltonian into the infinite crystal, solves for the scattered waves at the Fermi level (broadened by 0.06 eV) to all orders, fills them as a current would with one relaxation time for all, and sums their work on the atom and its yielding neighbours. Between images it interpolates the Hamiltonians by a cubic, and takes more points of that wherever the force peaks. PBEsol, RPBE and LAK take the same path, scaled to each one's own volume of the crystal, and start from the same spin state. This is a jump in the bulk, whereas atoms in a thin line mostly move along its boundaries and faces. LAK's energies aren't given.", "our tests": "From cells of 64 sites to ones of 108 or 125, r²SCAN's K changed by 1 to 11% for the own atoms of Al, Cu and Mo, by 9 µΩ·cm (over half of a value near zero) for Rh's, and by 40% for Ni in NiAl. From about 100 sites to twice as many, it changed by 7% for that jump and by 4% for one of Al in CuAl2. Twice as many images changed it by 2% or less for Mn in Cu and Nb in Al3Nb, by 3 and 12 µΩ·cm (17% and nearly all, of values near zero) for Ir in IrAl and Rh in RhSi, and by 6 to 48% for Co in Cu, Rh, Ir, W and Co2Si, whose electronic state seems to switch on the way. A band of 11 images changed it by at most 5% in five crooked jumps, and twice the broadening raised Mo's by 11%. On unrelaxed jumps in PBEsol, a rough second route through the program's own linear response gave the force at the top within about 15% in Cu and Al and 35% in Mo. The single relaxation time is untested, and matters most where electrons and holes nearly cancel.", "lab check": "This method missed its lab check. Against 14 firmly measured effective charges times resistivities, nearly all in noble or simple metals, the main method had the wrong sign in 1 (sodium, whose cold cell distorted), and erred by a factor of 1.7 on average, with a wrong sign counted as tenfold. Against 14 less certain ones it had the wrong sign in 4, and the factor was 3.3. In transition metals its sign was wrong in 3 of 4. Most measurements include the direct force, and laboratories differ severalfold. We found none for Ru, Mo, Rh, Ir, W or a compound.", "host": {"formula": "Ru", "structure": "hcp", "space group": "P6_3/mmc (194)", "a, b and c in r²SCAN, Å": [2.705, 2.705, 4.264]}, "jump": {"sites": "from the Ru site to another", "length, Å": 2.64, "in units of a, b and c": [0.33, 0.67, 0.5], "its path, in r²SCAN": "With its copies this jump leads through the whole crystal."}, "result": {"about": "K is the current's work over the whole jump, divided by the jump's length, the charge e and the current density. It's negative where the atom is pushed along the electrons' flow, towards the anode, and K over the metal's resistivity is the wind's part of this jump's effective charge Z*. The field's direct force isn't in it. An element's measured Z* combines all the jumps that carry it through the crystal, and a solute's also has the flow of vacancies around it.", "the wind's coefficient K, in µΩ·cm, for a current along the jump": {"r²SCAN": 158, "PBEsol": 146, "RPBE": 155, "LAK": 175}, "K with the Fermi level 0.05 eV lower and higher, in r²SCAN": [154, 161], "direction": "As calculated, with the current along the jump, the wind pushes it against the electrons' flow in each method, and their range is 18% of their mean. K's real sign may be the opposite, since this method often had the wrong sign against the few, uncertain measurements in transition metals.", "K for other currents, over the jump's length in their direction, in r²SCAN": {"along c": 159, "across c": 155}, "the size of its mean force at 10 MA/cm², in r²SCAN, eV/µm": 0.16, "the highest energy over the start, with no current, eV": {"r²SCAN": 1.63, "PBEsol": 1.67, "RPBE": 1.52}, "rates": {"about": "The common logarithm of (kT/h) exp(−E/kT), per second, for this jump once the vacancy is there, with the highest energy as E. The prefactor is assumed, so it may be a power of ten or two off. In our tests, larger cells changed such barriers by up to 7%, or by up to about 2.5 powers of ten at 105 °C.", "105 °C": {"r²SCAN": -8.8, "PBEsol": -9.4, "RPBE": -7.4}, "400 °C": {"r²SCAN": 0.9, "PBEsol": 0.6, "RPBE": 1.8}}}, "along the path, in r²SCAN": {"the atom's progress along the jump at each image, Å": [0.09, 0.38, 0.68, 1.0, 1.32, 1.64, 1.96, 2.26, 2.55], "energy at each image, eV": [0.0, 0.23, 0.76, 1.35, 1.63, 1.35, 0.76, 0.23, 0.0], "K in each stretch between images, µΩ·cm": [149, 128, 139, 257, 258, 139, 128, 149], "its nearest atoms in r²SCAN, Å": {"at the start": ["2 Ru at 2.62", "2 Ru at 2.63", "1 Ru at 2.68", "2 Ru at 2.70", "2 Ru at 2.71", "2 Ru at 2.77"], "at the top": ["4 Ru at 2.45"]}, "the whole defect's resistivity, µΩ·cm per at.%": {"by our script, with Ziman's formula, along the jump": {"at the start": 7.32, "at the middle image": 11.4}, "at the start, as a mean over directions": {"by that formula": 7.94, "by the program's own solver, in r²SCAN": 7.64}}}, "series": ["The electrons' wind on dissolved Mo in conductors for wiring", "The electrons' wind on atoms that jump 2.64 Å into a vacancy of Ru"], "structures, in r²SCAN": {"crystal": {"primitive vectors, Å": [[2.7045, 0.0, 0.0], [-1.3523, 2.3422, 0.0], [0.0, 0.0, 4.2635]], "atoms, Å": ["Ru 0 1.5615 1.0659", "Ru 1.3523 0.7807 3.1976"], "supercell, in primitive vectors": [[2, 4, 0], [-4, -2, 0], [0, 0, 3]]}, "the jump's two sites, Å": [[0.0, 1.5615, 1.0659], [0.0, 3.1229, 3.1976]], "the atom and its nearest at the start, from its first site": ["Mo 0 0.065 0.065", "Ru -1.359 -0.785 2.144", "Ru 1.359 -0.785 2.144", "Ru 1.332 2.331 0.002", "Ru -1.332 2.331 0.003", "Ru 0 1.57 -2.153", "Ru -1.345 -0.777 -2.114", "Ru 1.344 -0.777 -2.114", "Ru -2.713 0.014 0.008", "Ru 2.713 0.014 0.008", "Ru -1.349 -2.352 0.003", "Ru 1.349 -2.352 0.003", "Ru 2.687 1.556 2.135", "Ru -2.687 1.556 2.135", "Ru 2.697 1.566 -2.117", "Ru -2.697 1.566 -2.117", "Ru 0 -3.12 2.136", "Ru 0 -3.121 -2.12", "Ru 0 0.029 4.263", "Ru 0 0 -4.251"], "the atom and its nearest at the top, from its first site": ["Mo 0 0.781 1.066", "Ru 1.416 2.423 -0.074", "Ru -1.416 -0.862 2.206", "Ru 1.416 -0.862 2.206", "Ru -1.416 2.423 -0.074", "Ru 2.675 1.547 2.128", "Ru -2.675 0.015 0.004", "Ru -2.675 1.547 2.128", "Ru 2.675 0.015 0.004", "Ru 0 0.014 4.244", "Ru 0 1.548 -2.111", "Ru 1.344 -2.333 0.002", "Ru -1.344 3.894 2.13", "Ru 1.344 3.894 2.13", "Ru -1.344 -2.333 0.002", "Ru 1.321 2.316 4.251", "Ru -1.321 -0.754 -2.119", "Ru 1.321 -0.754 -2.119", "Ru -1.321 2.316 4.251", "Ru 0 4.693 0.004", "Ru 0 -3.131 2.128"]}, "run_times": ["r²SCAN relaxation of the perfect crystal (2 atoms): 9 s on 8 vCPUs (AMD EPYC).", "r²SCAN relaxations and nudged elastic band in the DFT code (71 atoms): 5,144 s on 16 vCPUs (AMD EPYC).", "r²SCAN single points along a jump, with their models in local orbitals, in the DFT code (71 atoms): 4,497 s on 16 vCPUs (Intel Xeon).", "PBEsol stresses of the perfect crystal, for its volume, in the DFT code (2 atoms): 14 s on 8 vCPUs (AMD EPYC).", "PBEsol single points along a jump, with their models in local orbitals, in the DFT code (71 atoms): 1,931 s on 16 vCPUs (Intel Xeon 6975P-C).", "RPBE stresses of the perfect crystal, for its volume, in the DFT code (2 atoms): 15 s on 8 vCPUs (AMD EPYC).", "RPBE single points along a jump, with their models in local orbitals, in the DFT code (71 atoms): 3,311 s on 16 vCPUs (Intel Xeon Platinum 8488C).", "LAK stresses of the perfect crystal, for its volume, in the DFT code (2 atoms): 19 s on 8 vCPUs (AMD EPYC).", "LAK single points along a jump, with their models in local orbitals, in the DFT code (71 atoms): 1,715 s on 16 vCPUs (AMD EPYC).", "r²SCAN residual resistivity in the DFT code (71 atoms): 467 s on 16 vCPUs (AMD EPYC)."]}